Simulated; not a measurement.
{"formula": "Ti6C2O3N", "space_group": "C2/m", "property": "Bader charges", "method": {"name": "r²SCAN, with Bader's analysis of the density", "program": "our DFT code", "known_error": "In our tests on over 100 crystals, our DFT code's and VASP's mean charges of an element differed by 0.01 e in the median, and by about 0.3 e at most, in perchlorates, where our DFT code's match a calculation with all the electrons."}, "notes": ["A Bader charge is not an oxidation state: in a salt it's usually smaller, and in an alloy it also counts how the atoms share the space.", "Our own script averages the atoms' charges, and gives any maximum of the density on a bond between two like atoms of a non-metal or metalloid to those atoms.", "Electrons between the atoms, as in an electride, count as an atom's unless the density has a maximum there."], "structure": {"cell": {"a": 5.228, "b": 9.054, "c": 5.304, "beta": 109.17}, "sites": [["Ti", "4i", 0.2385, 0, 0.2251], ["Ti", "8j", 0.2438, 0.3315, 0.2261], ["C", "4g", 0, 0.1667, 0], ["O", "2c", 0, 0, 0.5], ["O", "4h", 0, 0.3333, 0.5], ["N", "2b", 0, 0.5, 0]], "relaxed_in": "r²SCAN", "starting_structure": "a calculated one from the Alexandria database"}, "values": {"mean_charges_e": {"Ti": 1.73, "C": -2.06, "O": -1.47, "N": -1.86}, "mean_basin_volumes_Å3": {"Ti": 8.2, "C": 12.0, "O": 11.4, "N": 11.2}}, "ground_state": {"method": "r²SCAN", "program": "our DFT code", "energy_above_hull_meV_per_atom": 6, "magnetic_order": "none"}, "run_times": {"this_property": ["Our DFT code, r²SCAN single point with Bader charges (12 atoms, 768 k-points): 12 s on 16 vCPUs (AMD EPYC)."]}}